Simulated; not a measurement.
{"formula": "Zn3N2", "space_group": "Ia-3", "property": "dielectric response", "method": {"name": "r²SCAN perturbation theory, at 0 K", "program": "our DFT code", "known_error": "In our tests against measurements, in r²SCAN, electronic permittivities were typically 5% off (81 crystals)."}, "caution": "The crystal's structure or ground state is in some doubt; see the notes after the results.", "values": {"static_permittivity": null, "electronic_permittivity": null, "ionic_permittivity": null, "refractive_index": null, "principal_refractive_indices": null, "birefringence": null, "reflectance_below_the_gap": null, "electronic_polarisability_Å3_per_formula_unit": null, "static_permittivity_tensor": null, "electronic_permittivity_tensor": null, "born_charges_e": null, "infrared_active_frequencies_cm-1": null, "permittivity_that_each_adds": null, "other_optical_frequencies_cm-1": null, "highest_polar_longitudinal_frequency_cm-1": null}, "structure": {"cell": {"a": 9.717}, "sites": [["Zn", "48e", 0.0998, 0.1484, 0.6233], ["N", "8a", 0, 0, 0], ["N", "24d", 0.2706, 0, 0.25]], "relaxed_in": "r²SCAN", "starting_structure": "a calculated one from the Materials Project"}, "ground_state": {"method": "r²SCAN", "program": "our DFT code", "energy_above_hull_meV_per_atom": 0, "magnetic_order": "none"}, "notes_on_the_results": {"notes": ["The numbers that follow are only as calculated, and are too unsure to count as results. In r²SCAN the least direct gap is only 0.12 eV, which is too small for us to rely on the response to a field. The response to a field didn't converge with the k-points. Our DFT code puts the error of ε∞ at 8.9.", "Electronic permittivity ε∞, with the ions held: 10.45. Well below the gap and above the vibrations, the mean gives a refractive index of 3.233.", "Born charges in e, as means over directions: Zn +2.13 (principal values +1.83, +2.17 and +2.39), N1 −3.30 (principal values −3.62, −3.62 and −2.68), N2 −3.16.", "Static permittivity, with the ions free and the cell held: 27.9. Of the 17.4 that the ions add to the mean permittivity, 5.62 comes from the vibration at 81 cm⁻¹ (kinetic energy 95% Zn), 5.26 from that at 386 cm⁻¹ (89% N and 11% Zn) and 3.95 from that at 351 cm⁻¹ (86% N and 14% Zn). The polar vibrations' mean frequency, weighted by what each adds and taken over inverse squares, is 131 cm⁻¹.", "Optical vibrations at Γ, without the longitudinal shift, run from 81 to 566 cm⁻¹, and number 117. The lowest optical vibration's kinetic energy is 95% Zn, and the highest one's 97% N. With the field that a long polar wave brings, the highest frequency in any direction is 570 cm⁻¹.", "The remaining notes are on the crystal's structure and ground state.", "Only estimates put some other structures of this formula higher, so one may still be lower. They rest partly on a stored DFT result in ABINIT's r²SCAN, shifted by a fit to the scale of our DFT code's r²SCAN, and partly on a structure that a learned potential relaxed, and DFT didn't.", "In r²SCAN, a gap as narrow as this crystal's is often half the real one, or less."]}, "run_times": {"this_property": ["Our DFT code, r²SCAN DFPT Γ-point phonons, permittivity and Born charges with their ground state (40 atoms, 5×5×5 k-mesh, 10×10×10 k-mesh for the field's response in a reduced basis): 20 min on 32 vCPUs (AMD EPYC).", "Our DFT code, r²SCAN DFPT permittivity and Born charges with their ground state (40 atoms, 7×7×7 k-mesh, 12×12×12 k-mesh for the field's response in a reduced basis): 9.2 min on one H100 GPU.", "Together these used 11 vCPU-hours and 9.2 min of an H100."]}}